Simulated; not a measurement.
{"formula": "EuV2O6", "space_group": "C2/m", "property": "band gap", "method": {"name": "HSE06, without phonons or spin–orbit coupling", "program": "dft", "known_error": "We have no test on trivalent europium, whose empty 4f level may set the gap, and in our tests on three chalcogenides of divalent europium, whose gaps start from 4f levels, HSE06 was 1 to 1.5 eV narrower than the measured gap."}, "notes": ["The least direct gap is taken within one spin.", "HSE06's band edges were sought on its k-mesh, at points where the ground state's bands lie at or near their edges, and where its own levels pointed to a narrower gap. So a place that symmetry doesn't fix is usually taken from those bands, and is only rough.", "HSE06 with spin–orbit coupling isn't set up here for magnets.", "Spin–orbit coupling, which is left out, splits a partly filled f shell, and may change this gap markedly.", "Coordinates of k are in the reciprocal axes of the conventional cell.", "The remaining notes are on the crystal's structure and ground state.", "r²SCAN can make the volume of a compound of divalent Eu 5% too small. It also binds trivalent Eu too weakly, by about 0.6 eV for each Eu atom beyond its usual error, in our test against measurement.", "r²SCAN can choose the wrong magnetic order in a metal."], "caution": "The crystal's structure or ground state is in some doubt; see the notes after the results.", "values": {"band_gap_eV": 0.2, "gap_type": "indirect", "valence_top_at": "Γ", "conduction_bottom_at": "near k = (0, 0.25, 0)", "least_direct_gap_eV": 0.25, "least_direct_gap_at": "Γ", "band_gap_with_spin_orbit_eV": null}, "structure": {"cell": {"a": 10.431, "b": 3.718, "c": 7.048, "beta": 104.35}, "sites": [["Eu", "2a", 0, 0, 0], ["V", "4i", 0.2388, 0, 0.6668], ["O", "4i", 0.0972, 0, 0.7248], ["O", "4i", 0.2361, 0, 0.3898], ["O", "4i", 0.3655, 0, 0.8769]], "relaxed_in": "r²SCAN", "starting_structure": "a guess, made by putting other elements into another crystal's structure, and relaxing or resizing it with learned potentials"}, "ground_state": {"method": "r²SCAN", "program": "dft", "energy_above_hull_meV_per_atom": 23, "band_gap_eV": 0.0, "magnetic_order": "ferromagnetic"}, "notes_on_the_results": {"notes": ["Both edges belong to the majority spin.", "The remaining notes are on the crystal's structure and ground state.", "Another structure of this formula, one built by analogy with a form of SrV₂O₆, in space group Pnma, lies 7 meV per atom below the crystal.", "Its Eu has a moment of about 6 μB, which marks it as trivalent, or nearly so. The real trivalent ion has no moment in its ground state, since its orbital moment, which is left out here, cancels its spin. r²SCAN also puts its one empty majority-spin 4f level at or just above the Fermi level, which closes any real gap or makes it far too narrow.", "r²SCAN puts europium's filled 4f states too high, which often closes a gap, and then makes its magnetic order unreliable. In that functional the crystal's electrons nearly fill whole bands, so the real one may well be a semiconductor."]}, "run_times": {"this_property": ["HSE06 single point with band energies, 3 runs (9 atoms, 128 k-points, spin-polarised): from 53 s to 76 s (both of those: bands at 7 k-points) on 16 vCPUs, summing to 3.2 min.", "PBEsol+U single point (9 atoms, 24 k-points, spin-polarised): 10 s on 4 vCPUs (AMD EPYC).", "PBEsol+U search for the lowest filling of the orbitals (9 atoms, 24 k-points, spin-polarised, light settings): 27 s on 4 vCPUs (Intel Xeon).", "PBEsol+U single point (9 atoms, 24 k-points, spin-polarised): 8 s on 4 vCPUs (AMD EPYC).", "Together these used 54 vCPU-minutes."]}}